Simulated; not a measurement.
{"formula": "Na2Mn2SnS6", "space_group": "C2/m", "property": "Mössbauer parameters", "of": {"nucleus": "119Sn"}, "method": {"name": "r²SCAN", "program": "dft", "known_error": "In our tests its isomer shifts missed 27 measured ones by 0.12 mm/s on average, and its splittings were typically a quarter off, and too large for tin(II)."}, "notes": ["The parameters are for atoms at rest. Velocities are for the γ ray of 23.87 keV. The splitting has the sign of eQVzz, for the excited level's tabulated quadrupole moment Q of −132 mb (Stone, IAEA, INDC(NDS)-0833, 2021).", "The hyperfine field rests on the calculated magnetic order, leaves out its orbital and dipolar parts, and isn't given as a value. At Sb in Pd₂MnSb it was 15% too large (Phys. Rev. C 13, OSTI 7362589).", "The isomer shift is against CaSnO₃ or SnO₂, from the density at the nucleus by a straight line that is fitted to the measured shifts of 27 sites. How well it ranks similar crystals hasn't been tested.", "Spin–orbit coupling is left out, which can move the gradients at and beside Sn. In our tests it moved some heavy elements' by next to nothing, and Bi's in Bi₂Se₃ by over half.", "The gradients are those of the magnetic state, whose order, uneven filling of the orbitals or slight distortion can give a site a gradient or an asymmetry that the structure's symmetry forbids.", "The remaining notes are on the crystal's structure and ground state.", "r²SCAN can choose the wrong magnetic order, or give one to a crystal that really has none."], "caution": "The crystal's structure or ground state is in some doubt; see the notes after the results.", "structure": {"cell": {"a": 6.578, "b": 10.52, "c": 7.125, "beta": 108.86}, "sites": [["Na", "4g", 0, 0.1719, 0], ["Mn", "4h", 0, 0.3347, 0.5], ["Sn", "2c", 0, 0, 0.5], ["S", "4i", 0.2828, 0, 0.3049], ["S", "8j", 0.2127, 0.1767, 0.7089]], "relaxed_in": "r²SCAN", "starting_structure": "a calculated one from the Alexandria database"}, "values": {"sites": {"Sn": {"isomer_shift_mm_per_s": 1.14, "quadrupole_splitting_mm_per_s": -0.87, "Vzz_1e21_V_per_m2": 10.4, "asymmetry": 0.2, "Vzz_axis": "towards a neighbouring S", "contact_hyperfine_field_T": null}}}, "ground_state": {"method": "r²SCAN", "program": "dft", "energy_above_hull_meV_per_atom": 12, "magnetic_order": "antiferromagnetic"}, "notes_on_the_results": {"notes": ["At Sn the calculation gives a contact hyperfine field of zero.", "By Löwdin's projections, Sn's valence shell holds 1.16 s and 1.98 p electrons, of which the p orbital along the axis of Vzz holds 0.65 electrons, and the two across it 0.66 each on average. These counts move charge from anions to cations, so they compare only between sites with like neighbours, and to about 0.03 electron. In our tests an imbalance of under 0.2 electron followed the gradient poorly. In a few test crystals an s electron was worth about +3.6 mm/s of shift, and a p electron −0.4.", "The remaining notes are on the crystal's structure and ground state.", "Without a U, the gap in r²SCAN of a compound with moments on an open d shell can be several times too narrow."]}, "run_times": {"this_property": ["r²SCAN single point with electric field gradients (22 atoms, 108 k-points, spin-polarised): 14 s on 16 vCPUs (AMD EPYC).", "r²SCAN single point (22 atoms, 108 k-points, spin-polarised): 39 s on 16 vCPUs (Intel Xeon).", "Together these used 14 vCPU-minutes."]}}